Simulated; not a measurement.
{"formula": "YZn3N3", "space_group": "P6_3/mmc", "property": "orbital make-up of the electronic states", "method": {"name": "r²SCAN, with Löwdin's projections of the states", "program": "our DFT code", "known_error": "In our tests on 61 crystals, our DFT code and VASP agreed within 0.05 eV on a centre and 1 point on a share nine times in ten, but another choice of orbitals often changes a share by 10 to 60% of itself, and typically moves a centre by 0.1 eV, or by 0.3 for an early metal's d and 0.7 for a metal's p."}, "notes": ["Our DFT code projects the states on free atoms' orbitals, made orthogonal by Löwdin's method, and our own script averages over energy, so counts and shares are approximate.", "A shell's centre is the mean energy of the middle 80% of its filled states, over all its element's atoms, and its marks are the means around their 10% and 90% points. Its count includes its share of the bonds, so a formally empty shell has one too.", "What a shell has below the lowest energy that is counted, as in the 2s bands of N, O and F, is left out, so its count can be short.", "In our tests against measurement (in arXiv:1505.05245 and arXiv:2007.11150), r²SCAN put the d states of Zn and Cd 1.6 to 3.2 eV too high.", "Energies are from the valence-band top, and states are counted down to −12 eV, or −17 for Zn 3d. A shell may have gaps between its marks, so its centre is a mean and needn't be a level. Weight in a distant band can pull a mark far out, and the centre too.", "The shares of the highest filled and the lowest empty state are means over any states that are degenerate with them. Those within 0.3 eV can differ, since a flatter band nearby can outweigh that state.", "The d shell of Y is wide enough to take in part of the neighbours' states, so its weight in the filled states can be too high."], "caution": "Some of these results are doubtful; see the notes after them.", "values": {"filled_shells": {"Y 4d": {"electrons_per_atom": 1.6, "centre_eV": -3.57, "lower_mark_eV": -6.1, "upper_mark_eV": -1.9}, "Zn 3d": {"electrons_per_atom": 10.0, "centre_eV": -6.59, "lower_mark_eV": -7.3, "upper_mark_eV": -5.1}, "N 2p": {"electrons_per_atom": 4.6, "centre_eV": -3.17, "lower_mark_eV": -6.8, "upper_mark_eV": -1.2}}, "shares_within_0.3_eV_of_the_valence_band_top_percent": {"N 2p": 78, "Zn 3d": 17, "Y 4d": 1, "the rest": 4}, "shares_within_0.3_eV_of_the_conduction_band_bottom_percent": {"N 2p": 12, "Y 4d": 2, "Zn 3d": 2, "the rest": 84}, "shares_of_the_highest_filled_state_percent": {"N 2p": 80, "Zn 3d": 17, "the rest": 3}, "shares_of_the_lowest_empty_state_percent": {"N 2p": 3, "Y 4d": 3, "Zn 3d": 1, "the rest": 93}}, "structure": {"cell": {"a": 3.4, "c": 17.219}, "sites": [["Y", "2a", 0, 0, 0], ["Zn", "2c", "1/3", "2/3", 0.25], ["Zn", "4f", "1/3", "2/3", 0.6329], ["N", "2d", "1/3", "2/3", 0.75], ["N", "4f", "1/3", "2/3", 0.0803]], "relaxed_in": "r²SCAN", "starting_structure": "a guess, made by putting other elements into a structure that a learned potential had relaxed, and scaling its cell"}, "ground_state": {"method": "r²SCAN", "program": "our DFT code", "energy_above_hull_meV_per_atom": 0, "magnetic_order": "none"}, "notes_on_the_results": {"notes": ["The rest of the states lies in shells that aren't named, such as most elements' outer s, or in no orbital, as between the atoms. At the conduction-band bottom it is so large that the named shells are a poor description. Most metals' empty p shells aren't projected on, so their neighbours' counts and shares take in part of that weight.", "The remaining notes are on the crystal's structure and ground state.", "At its size, the gap in r²SCAN is typically 20 to 40% too narrow, by our tests, and can be under half the real one."]}, "run_times": {"this_property": ["Our DFT code, r²SCAN single point with density of states (14 atoms, 300 k-points, 1,444-point k-mesh for the density of states): 15 s on 16 vCPUs (AMD EPYC)."]}}